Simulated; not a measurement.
{"formula": "La5Pb3Se", "space_group": "P6_3/mcm", "property": "magnetic ground state among collinear orders", "method": {"name": "r²SCAN", "program": "dft", "known_error": "On metals with no moment on V to Ni or in an f shell in our tests, it told rightly whether a magnet has a net moment or is an antiferromagnet in 4 of 7, gave moments to 7 of 18 that have no magnetic order, and made weak magnets' moments several times too large. Its competing phases and elements may have used any of our builds. Put on one zero, their energies agreed within 0.13 meV per atom in nine of ten, but about one magnetic run in fifty ended in another state."}, "notes": ["The moments are spins alone, and a site's is that within a sphere whose radius is about 0.4 of its atom's shortest bond.", "A label such as La1 counts that element's sites, in the structure's order.", "The values with spin–orbit coupling rest on a further run, with no atom moved and the spins started along c. All the others leave it out.", "The polarisation is averaged over about 0.1 eV."], "caution": "Some of these results are doubtful; see the notes after them.", "structure": {"cell": {"a": 9.716, "c": 7.237}, "sites": [["La", "4d", "1/3", "2/3", 0], ["La", "6g", 0.2504, 0, 0.25], ["Pb", "6g", 0.6059, 0, 0.25], ["Se", "2b", 0, 0, 0]], "relaxed_in": "r²SCAN", "starting_structure": "a calculated one from the Materials Project"}, "values": {"magnetic_order": "ferromagnetic", "kind_of_order_is_decided_in_this_method": true, "net_moment_μB_per_formula_unit": 0.99, "magnetisation_T": 0.039, "site_moments_μB": {"La1": 0.19, "La2": 0.05, "Pb": -0.05}, "spin_polarisation_at_fermi_level_percent": 80, "with_spin_orbit": {"sizes_of_spin_moments_μB": {"La": {"from": 0.05, "to": 0.21}}, "net_spin_moment_μB_per_formula_unit": 1.09}, "without_it_on_the_same_k_points": {"sizes_of_spin_moments_μB": {"La": {"from": 0.05, "to": 0.2}}, "net_spin_moment_μB_per_formula_unit": 1.02}, "list_of_orders": [{"order": "parallel spins", "energy_meV_per_magnetic_atom": 0}, {"order": "no moments", "energy_meV_per_magnetic_atom": 11.9}]}, "ground_state": {"method": "r²SCAN", "program": "dft", "energy_above_hull_meV_per_atom": 0}, "notes_on_the_results": {"notes": ["By their coarse meshes of k-points, the list's energies can be several meV off.", "DFT often gives a metal weak moments that the real one lacks, so this one's may not be real.", "This is the lowest state found from 13 collinear starts. The list's distances and energies, per magnetic atom, are from rougher runs with fewer k-points, on the structure relaxed from parallel spins. With the two compared states relaxed and with the full k-points, the best other state lies 12.6 meV per magnetic atom higher. The atoms that count as magnetic here are 2/5 of the La."]}}